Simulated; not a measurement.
{"formula": "Ba3Sn4Bi4", "space_group": "Immm", "property": "relaxed structure and formation energy", "method": {"name": "r²SCAN+rVV10", "program": "dft"}, "notes": ["A learned potential took the relaxation's first steps, and DFT finished it. No distortion of lower symmetry was looked for, except any that an order of spins or orbitals brings, so the crystal may be unstable against one.", "The values with spin–orbit coupling rest on a further run, with no atom moved. All the others leave it out.", "The hull is built from a list of measured and predicted phases of these elements, in the same method. Most of those were relaxed by a learned potential and then loosely by DFT, which in a few left the potential's cell as it was.", "Without spin–orbit coupling, which lowers free atoms of Tl, Pb, Bi and Po, the cohesive energy is too high.", "The states at the Fermi level are averaged over about 0.1 eV.", "A label such as Ba1 counts that element's sites, in the structure's order.", "The formation energy is relative to bcc Ba, grey Sn and rhombohedral Bi.", "Our list of phases has no other structure of this formula, so none was compared."], "values": {"formation_energy_eV_per_atom": -0.562, "energy_above_hull_meV_per_atom": 81, "cohesive_energy_eV_per_atom": 3.36, "band_gap_eV": 0.0, "states_at_fermi_level_per_eV_per_atom": 0.37, "unenhanced_sommerfeld_coefficient_mJ_per_K2_per_mol_of_atoms": 0.88, "density_g_per_cm3": 7.17, "volume_Å3_per_atom": 36.29, "magnetic_order": "none", "formation_energy_with_spin_orbit_eV_per_atom": -0.553, "band_gap_with_spin_orbit_eV": 0.0, "states_at_fermi_level_with_spin_orbit_per_eV_per_atom": 0.39, "dimensions_of_bonding": 3, "is_polar": false, "nearest_neighbours_Å": {"Sn–Bi": 2.98, "Ba–Bi": 3.68}, "neighbours": {"Ba1": "6 Bi (2 at 3.68 and 4 at 3.69 Å) and 8 Sn at 4.05 Å", "Ba2": "6 Bi (2 at 3.81 and 4 at 3.93 Å) and 6 Sn (4 at 3.86 and 2 at 4.03 Å) [2 more Bi at 4.52 Å]", "Sn": "3 Bi (1 at 2.98 and 2 at 3.12 Å), 1 Sn at 2.98 Å and 5 Ba (2 at 3.86, 1 at 4.03 and 2 at 4.05 Å) [1 more Bi at 3.79 Å]", "Bi1": "2 Sn at 2.98 Å (134° apart), 1 Bi at 3.41 Å and 6 Ba (2 at 3.69 and 4 at 3.93 Å)", "Bi2": "4 Sn at 3.12 Å and 3 Ba (1 at 3.68 and 2 at 3.81 Å) [2 more Sn at 3.79 Å]"}, "lowest_mixture_of_other_formulas": [{"formula": "BaBi2", "space_group": "P2_1/m", "share_of_atoms": 0.545, "formation_energy_eV_per_atom": -0.817, "structure_is_by_analogy": true}, {"formula": "BaSn2", "space_group": "P-3m1", "share_of_atoms": 0.273, "formation_energy_eV_per_atom": -0.726, "structure_is_from": "the Materials Project"}, {"formula": "Sn", "share_of_atoms": 0.182}], "energy_above_that_mixture_meV_per_atom": 81}, "structure": {"cell": {"a": 5.15, "b": 8.695, "c": 17.829}, "sites": [["Ba", "2a", 0, 0, 0], ["Ba", "4j", 0.5, 0, 0.364], ["Sn", "8l", 0, 0.3285, 0.3459], ["Bi", "4h", 0, 0.196, 0.5], ["Bi", "4i", 0, 0, 0.2063]], "relaxed_in": "r²SCAN+rVV10", "before_relaxation": {"source": "a calculated one from the Alexandria database", "space_group": "Immm", "cell": {"a": 5.218, "b": 8.72, "c": 18.137}, "sites": [["Ba", "2a", 0, 0, 0], ["Ba", "4j", 0.5, 0, 0.3643], ["Sn", "8l", 0, 0.3259, 0.3447], ["Bi", "4h", 0, 0.1934, 0.5], ["Bi", "4i", 0, 0, 0.2078]]}}, "notes_on_the_results": {"notes": ["No moments survive from a start with parallel spins."], "on_the_method": {"known_error": "On compounds with a large volume per atom in our tests, it missed measured formation enthalpies by 0.06 eV per atom and volumes by 1.7% on average. Its competing phases and elements may have used any of our builds. Put on one zero, their energies agreed within 0.13 meV per atom in nine of ten, but about one magnetic run in fifty ended in another state."}}, "run_times": {"relaxation_and_ground_state": ["The learned potential PET-MAD, first guess at the structure, which DFT may not use (11 atoms): 10 s on 4 vCPUs (Intel Xeon).", "r²SCAN+rVV10 single point, 2 runs (11 atoms): 13 s (80 k-points, light settings) and 21 s (24 k-points, spin-polarised) on 4 vCPUs (AMD EPYC).", "r²SCAN+rVV10 single point (11 atoms, 80 k-points, spin-polarised, light settings): 10 s on 16 vCPUs (AMD EPYC).", "r²SCAN+rVV10 relaxation, 2 runs (11 atoms, 7 steps): 17 s (120 k-points) and 22 s (240 k-points) on 16 vCPUs (AMD EPYC).", "r²SCAN+rVV10 single point with band energies (11 atoms, 135 k-points, bands at 100 k-points): 20 s on 16 vCPUs (AMD EPYC).", "r²SCAN+rVV10 single point with density of states (11 atoms, 48 k-points, 384-point k-mesh for the density of states): 15 s on 16 vCPUs (AMD EPYC).", "r²SCAN+rVV10+SOC single point with density of states (11 atoms, 48 k-points, 384-point k-mesh for the density of states): 39 s on 16 vCPUs (AMD EPYC).", "Together these used 36 vCPU-minutes."]}}